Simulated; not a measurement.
{"formula": "PbI2", "space_group": "R-3m", "property": "Seebeck coefficient against doping and temperature", "of": {"carriers": "holes"}, "method": {"name": "Boltzmann equation at a constant relaxation time, on r²SCAN's bands with spin–orbit coupling and without rVV10", "program": "The DFT code and BoltzTraP2 26.3.1", "known_error": "In our only tests with gaps over 1 eV in r²SCAN, on three oxides and TiCoSb, whose gaps reach 2.2 eV, it fell short of all 14 measured coefficients, typically by a third."}, "notes": ["BoltzTraP2 interpolated the bands from 140 k-points that symmetry leaves distinct, and misses further points near the edges by about 1 meV.", "Each mass is that of one parabolic band with as many holes and the same conductivity or Seebeck coefficient.", "The values without an axis are for grains of all orientations side by side.", "While one sign of carrier conducts, the coefficient depends on how the relaxation time changes with energy, and not on its length. The second set of values has scattering in proportion to the density of states, which in doped crystals missed measurements by more, nearly always falling short, and sometimes had the wrong sign.", "Doping only moves the Fermi level in the static crystal's bands, which is crude at 10²¹ per cm³. Phonon drag and polarons are left out, and whether the crystal can be so doped or so heated isn't calculated.", "The remaining notes are on the crystal's structure and ground state.", "Without spin–orbit coupling, the gap in r²SCAN+rVV10 of a halide of Tl or Pb is typically about 10% too narrow.", "With spin–orbit coupling a gap in r²SCAN+rVV10 is usually too narrow, so it needn't be nearer the real one than the gap without."], "caution": "Some of these results are doubtful; see the notes after them.", "structure": {"cell": {"a": 4.561, "c": 21.282}, "sites": [["Pb", "3a", 0, 0, 0], ["I", "6c", 0, 0, 0.245]], "relaxed_in": "r²SCAN+rVV10", "starting_structure": "a measured one from the Crystallography Open Database"}, "values": {"net_doping_per_cm3": [1e+18, 1e+19, 1e+20, 1e+21], "seebeck_coefficient_microvolt_per_K": {"300 K": [460, 268, 126, 111], "600 K": [648, 453, 282, 164], "900 K": [753, 555, 364, 195]}, "seebeck_coefficient_with_scattering_by_density_of_states_microvolt_per_K": {"300 K": [388, 197, 47, -11], "600 K": [504, 308, 128, 29], "900 K": [597, 400, 210, 76]}, "seebeck_coefficient_by_axis_microvolt_per_K": {"a": {"300 K": [461, 270, 129, 109], "600 K": [649, 454, 281, 160], "900 K": [750, 552, 360, 190]}, "c": {"300 K": [457, 265, 121, 115], "600 K": [647, 452, 282, 171], "900 K": [759, 562, 371, 204]}}, "conductivity_over_relaxation_time_1e18_per_ohm_m_s": {"300 K": [0.034, 0.33, 2.8, 21], "600 K": [0.025, 0.25, 2.4, 19], "900 K": [0.02, 0.2, 2.0, 17]}, "conductivity_over_relaxation_time_by_axis_1e18_per_ohm_m_s": {"a": {"300 K": [0.032, 0.32, 2.8, 21], "600 K": [0.025, 0.24, 2.3, 19], "900 K": [0.019, 0.19, 1.9, 17]}, "c": {"300 K": [0.037, 0.36, 3.0, 22], "600 K": [0.027, 0.27, 2.5, 20], "900 K": [0.022, 0.22, 2.1, 19]}}, "undoped_seebeck_coefficient_microvolt_per_K": {"900 K": -376}, "undoped_seebeck_coefficient_with_scattering_by_density_of_states_microvolt_per_K": {"900 K": -692}, "undoped_seebeck_coefficient_by_axis_microvolt_per_K": {"a": {"900 K": -585}, "c": {"900 K": 1161}}, "undoped_conductivity_over_relaxation_time_1e18_per_ohm_m_s": {"900 K": 0.00011}, "undoped_conductivity_over_relaxation_time_by_axis_1e18_per_ohm_m_s": {"a": {"900 K": 0.00014}, "c": {"900 K": 3.9e-05}}, "undoped_carriers_of_each_sign_per_cm3": {"900 K": 1700000000000000.0}, "fermi_level_below_the_valence_band_top_eV": {"300 K": [-0.07, -0.01, 0.09, 0.22], "600 K": [-0.22, -0.1, 0.03, 0.18], "900 K": [-0.43, -0.25, -0.06, 0.14]}, "conductivity_mass_in_electron_masses": {"300 K": [0.83, 0.85, 0.99, 1.3], "600 K": [1.1, 1.1, 1.2, 1.5], "900 K": [1.4, 1.4, 1.4, 1.6]}, "seebeck_mass_in_electron_masses": {"300 K": [0.77, 0.79, 1.0, 4.1], "600 K": [1.7, 1.7, 2.0, 3.5], "900 K": [2.5, 2.5, 2.6, 3.1]}, "highest_power_factor_over_relaxation_time_1e10_W_per_m_K2_s": {"300 K": 26, "600 K": 52, "900 K": 66}, "doping_at_that_power_factor_per_cm3": {"300 K": 1e+21, "600 K": 1e+21, "900 K": 1e+21}, "seebeck_coefficient_at_that_power_factor_microvolt_per_K": {"300 K": 111, "600 K": 164, "900 K": 195}, "gap_of_these_bands_eV": 1.77}, "ground_state": {"method": "r²SCAN+rVV10", "program": "dft", "energy_above_hull_meV_per_atom": 0, "magnetic_order": "none"}, "notes_on_the_results": {"notes": ["The bands have a gap of 1.77 eV, against a gap of 2.65 eV without spin–orbit coupling.", "Within 0.3 eV of their top, the valence bands have maxima at the zone-boundary point k = (0, 0, 1.5) (one valley) and at a point near k = (0.17, 0.17, 0) (6 valleys, 0.18 eV lower). Here k is in the reciprocal axes of the conventional cell. Valleys with a barrier of under 15 meV between them count as one.", "The undoped values hang on the gap, and the coefficient above all on the assumption that electrons and holes have the same relaxation time. At 900 K they hold only for a perfect crystal, since a real one's defects can outnumber so few carriers. At 900 K the coefficient can be tens of μV/K off, since the sums count no state over 18 kT from the Fermi level. At 300 and 600 K the gap is too wide for the sums to give them.", "The highest power factor is sought among the dopings of 10¹⁷ to 10²¹ per cm³ that give the coefficient the carriers' own sign, and leave the Fermi level within 0.5 eV of the gap. At 300, 600 and 900 K it is still rising at one of those limits."]}, "run_times": {"this_property": ["r²SCAN single point, 2 runs (3 atoms): 7 s (108 k-points) and 9 s (320 k-points) on 4 vCPUs (Intel Xeon).", "r²SCAN single point with band energies, 2 runs (3 atoms, 108 k-points): 8 s (bands at 12 k-points) and 11 s (bands at 68 k-points) on 4 vCPUs (Intel Xeon).", "r²SCAN+SOC single point with band energies, 2 runs (3 atoms, 108 k-points): 16 s (bands at 18 k-points) and 21 s (bands at 40 k-points) on 4 vCPUs (Intel Xeon).", "r²SCAN+SOC single point with band energies (3 atoms, 108 k-points, bands at 114 k-points): 6 s on 16 vCPUs (AMD EPYC).", "BoltzTraP2, band interpolation and Boltzmann transport (3 atoms, 5 bands, 140 irreducible k-points): 5 s on 4 vCPUs (AMD EPYC).", "BoltzTraP2, band interpolation and search for valleys (3 atoms, 5 bands, 140 irreducible k-points): 3 s on 4 vCPUs (AMD EPYC).", "Together these used 6.9 vCPU-minutes."]}}